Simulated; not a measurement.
{"formula": "Y7IrSe5", "space_group": "Cmc2_1", "property": "magnetic ground state among collinear orders", "method": {"name": "r²SCAN+rVV10", "program": "dft", "known_error": "On metals with no moment on V to Ni or in an f shell in our tests, it told rightly whether a magnet has a net moment or is an antiferromagnet in 4 of 7, gave moments to 7 of 18 that have no magnetic order, and made weak magnets' moments several times too large. Its competing phases and elements may have used any of our builds. Put on one zero, their energies agreed within 0.13 meV per atom in nine of ten, but about one magnetic run in fifty ended in another state."}, "notes": ["The moments are spins alone, and a site's is that within a sphere whose radius is about 0.4 of its atom's shortest bond.", "A label such as Y4 counts that element's sites, in the structure's order.", "The values with spin–orbit coupling rest on a further run, with no atom moved and the spins started along c. All the others leave it out.", "The polarisation is averaged over about 0.1 eV."], "caution": "Some of these results are doubtful; see the notes after them.", "structure": {"cell": {"a": 3.947, "b": 13.377, "c": 24.246}, "sites": [["Y", "4a", 0, 0.0464, 0], ["Y", "4a", 0, 0.1294, 0.2821], ["Y", "4a", 0, 0.1479, 0.7096], ["Y", "4a", 0, 0.29, 0.0662], ["Y", "4a", 0, 0.3079, 0.9312], ["Y", "4a", 0, 0.3939, 0.374], ["Y", "4a", 0, 0.4226, 0.6377], ["Ir", "4a", 0, 0.3072, 0.4861], ["Se", "4a", 0, 0.0462, 0.3895], ["Se", "4a", 0, 0.0631, 0.6038], ["Se", "4a", 0, 0.2135, 0.1755], ["Se", "4a", 0, 0.2313, 0.8197], ["Se", "4a", 0, 0.4874, 0.2506]], "relaxed_in": "r²SCAN+rVV10", "starting_structure": "a calculated one from the Alexandria database"}, "values": {"magnetic_order": "ferromagnetic", "kind_of_order_is_decided_in_this_method": false, "net_moment_μB_per_formula_unit": 0.42, "magnetisation_T": 0.015, "site_moments_μB": {"Y4": 0.04, "Y5": 0.04, "Ir": 0.03}, "spin_polarisation_at_fermi_level_percent": 2, "with_spin_orbit": {"net_spin_moment_μB_per_formula_unit": 0.36}, "without_it_on_the_same_k_points": {"net_spin_moment_μB_per_formula_unit": 0.35}, "list_of_orders": [{"order": "parallel spins", "energy_meV_per_magnetic_atom": 0}, {"order": "no moments", "energy_meV_per_magnetic_atom": 4.8}]}, "ground_state": {"method": "r²SCAN+rVV10", "program": "dft", "energy_above_hull_meV_per_atom": 17}, "notes_on_the_results": {"notes": ["By their coarse meshes of k-points, the list's energies can be several meV off.", "The magnetic order is undecided, since a rougher run with opposed spins, which are slight within the atomic spheres, ended near or below parallel spins and wasn't followed up. The values are for the lowest of the other states. DFT often gives a metal weak moments that the real one lacks, so this one's may not be real.", "No state is clearly lower than this one, of those found from nine collinear starts. The list's distances and energies, per magnetic atom, are from rougher runs with fewer k-points, on the structure relaxed from parallel spins. With the two compared states relaxed and with the full k-points, the best other state lies 4.9 meV per magnetic atom higher. One rougher run, whose opposed spins are slight within the atomic spheres, ended 0.5 meV per magnetic atom above parallel spins, and isn't counted among the other states. So parallel spins may lead by less or not at all. The atoms that count as magnetic here are 3/7 of the Y and all of the Ir."]}}